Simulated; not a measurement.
{"formula": "Zr6Bi2P", "space_group": "P-62m", "property": "relaxed structure and formation energy", "method": {"name": "r²SCAN", "program": "dft", "known_error": "On compounds other than oxides and halides in our tests, it missed measured formation enthalpies by 0.06 eV per atom and volumes by 1.6% on average. Its competing phases and elements may have used one too. Put on one zero, their energies agreed within 0.13 meV per atom in nine of ten, but about one magnetic run in fifty ended in another state."}, "notes": ["A learned potential took the relaxation's first steps, and DFT finished it. No distortion of lower symmetry was looked for, except any that an order of spins or orbitals brings, so the crystal may be unstable against one.", "The hull is built from a list of measured and predicted phases of these elements, in the same method. Most of those were relaxed by a learned potential and then loosely by DFT, which in a few left the potential's cell as it was.", "In our tests the cohesive energies of 22 transition metals missed by 0.4 eV per atom on average, and a compound carries its elements' errors in proportion.", "Without spin–orbit coupling, which lowers free atoms of Tl, Pb, Bi and Po, the cohesive energy is too high.", "The states at the Fermi level are averaged over about 0.1 eV.", "A label such as Zr1 counts that element's sites, in the structure's order.", "Our list of phases has no other structure of this formula, so none was compared."], "values": {"formation_energy_eV_per_atom": -0.701, "energy_above_hull_meV_per_atom": 0, "cohesive_energy_eV_per_atom": 5.38, "band_gap_eV": 0.0, "states_at_fermi_level_per_eV_per_atom": 0.71, "unenhanced_sommerfeld_coefficient_mJ_per_K2_per_mol_of_atoms": 1.68, "density_g_per_cm3": 8.31, "volume_Å3_per_atom": 22.11, "magnetic_order": "none", "formation_energy_with_spin_orbit_eV_per_atom": -0.681, "band_gap_with_spin_orbit_eV": 0.0, "states_at_fermi_level_with_spin_orbit_per_eV_per_atom": 0.71, "dimensions_of_bonding": 3, "is_polar": false, "nearest_neighbours_Å": {"Zr–P": 2.66, "Zr–Bi": 3.01}, "neighbours": {"Zr1": "2 P at 2.66 Å (93° apart), 2 Bi at 3.01 Å and 8 Zr (2 at 3.17, 4 at 3.19 and 2 at 3.56 Å)", "Zr2": "1 P at 2.89 Å, 4 Bi at 3.10 Å and 6 Zr (4 at 3.19 and 2 at 3.56 Å)", "Bi": "9 Zr (3 at 3.01 and 6 at 3.10 Å)", "P": "9 Zr (6 at 2.66 and 3 at 2.89 Å) [PZr₉ tricapped trigonal prism]"}, "shortest_distances_of_other_pairs_Å": {"Bi–Bi": 3.86}, "lowest_mixture_of_other_formulas": [{"formula": "Zr2Bi", "space_group": "I4/mmm", "share_of_atoms": 0.556, "formation_energy_eV_per_atom": -0.416, "structure_is_by_analogy": true}, {"formula": "Zr5BiP2", "space_group": "I4/mcm", "share_of_atoms": 0.296, "formation_energy_eV_per_atom": -1.068, "structure_is_by_analogy": true}, {"formula": "Zr3P", "space_group": "P4_2/n", "share_of_atoms": 0.148, "formation_energy_eV_per_atom": -0.944, "structure_is_from": "the Materials Project"}], "energy_above_that_mixture_meV_per_atom": -14}, "structure": {"cell": {"a": 7.711, "c": 3.864}, "sites": [["Zr", "3f", 0.2376, 0, 0], ["Zr", "3g", 0.625, 0, 0.5], ["Bi", "2c", "1/3", "2/3", 0], ["P", "1b", 0, 0, 0.5]], "relaxed_in": "r²SCAN", "before_relaxation": {"source": "a calculated one from the Open Quantum Materials Database", "space_group": "P-62m", "cell": {"a": 7.744, "c": 3.861}, "sites": [["Zr", "3f", 0.2378, 0, 0], ["Zr", "3g", 0.6268, 0, 0.5], ["Bi", "2c", "1/3", "2/3", 0], ["P", "1b", 0, 0, 0.5]]}}, "notes_on_the_results": {"notes": ["The values with spin–orbit coupling rest on a further run, with no atom moved. All the others leave it out. In our tests on four compounds of Pb, formation energies lay 0.12 eV per atom below measured enthalpies on average without the coupling, and 0.03 below with it. The coupling's change in the states at the Fermi level is only rough, above all near a band's edge, since its tetrahedra aren't corrected for the bands' curvature.", "The formation energy is relative to ω-Zr (lower in r²SCAN than its usual form), rhombohedral Bi and black P (measured enthalpies usually start from red P or else from white P, which lies higher).", "The relaxed crystal is itself among the listed phases, one from OQMD.", "No lower state came from starting with parallel or opposed spins."]}, "run_times": {"relaxation_and_ground_state": ["The learned potential PET-MAD, first guess at the structure, which DFT may not use (9 atoms): 15 s on 4 vCPUs (AMD EPYC).", "r²SCAN single point, 11 runs (9 atoms): from 9 s (225 k-points, light settings) to 33 s (225 k-points, spin-polarised, light settings) on 4 vCPUs (AMD EPYC), summing to 4.1 min.", "r²SCAN single point, 2 runs (18 atoms, spin-polarised, light settings): 16 s (5×5×5 k-mesh) and 20 s (162 k-points) on 16 vCPUs (AMD EPYC).", "r²SCAN relaxation (9 atoms, 250 k-points, 5 steps): 26 s on 4 vCPUs (AMD EPYC).", "r²SCAN single point with band energies (9 atoms, 250 k-points, bands at 128 k-points): 16 s on 16 vCPUs (AMD EPYC).", "r²SCAN single point with density of states (9 atoms, 128 k-points, 1,024-point k-mesh for the density of states): 29 s on 4 vCPUs (AMD EPYC).", "r²SCAN+SOC single point with density of states (9 atoms, 128 k-points, 1,024-point k-mesh for the density of states): 34 s on 16 vCPUs (AMD EPYC).", "Together these used 44 vCPU-minutes."]}}